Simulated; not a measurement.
{"formula": "Ca2Co4Ge3P", "space_group": "P4mm", "property": "electric field gradients and quadrupole couplings", "method": {"name": "r²SCAN", "program": "dft", "known_error": "In our tests on 74 crystals, none a known magnet or with a U, 83 quadrupole couplings lay typically 10% from the measured ones, but small ones can be far off, and in four salts with nearly degenerate d orbitals Fe's Mössbauer splittings were mostly 1.6 to 3 times too large."}, "notes": ["The gradients are for atoms at rest. Vzz is the tensor's principal value of largest size. A coupling is the size of eQVzz/h, for the isotope's tabulated quadrupole moment Q (Stone, IAEA, INDC(NDS)-0833, 2021). A site's number counts its element's sites in the structure's order.", "The gradients are those of the magnetic state, whose order, uneven filling of the orbitals or slight distortion can give a site a gradient or an asymmetry that the structure's symmetry forbids. Where it makes a site's atoms differ, the largest is given. An NQR line leaves out the hyperfine field of that order, which would split it.", "The remaining notes are on the crystal's structure and ground state.", "r²SCAN can give a metal moments that are too large, or that the real one lacks, and can choose the wrong order."], "caution": "The crystal's structure or ground state is in some doubt; see the notes after the results.", "values": {"sites": {"Ca1": {"Vzz_1e21_V_per_m2": -1.74, "asymmetry": 0.0, "isotope": "43Ca", "quadrupole_coupling_size_MHz": 1.72, "highest_NQR_line_MHz": 0.369}, "Ca2": {"Vzz_1e21_V_per_m2": -1.24, "asymmetry": 0.0, "isotope": "43Ca", "quadrupole_coupling_size_MHz": 1.23, "highest_NQR_line_MHz": 0.263}, "Co1": {"Vzz_1e21_V_per_m2": -1.94, "asymmetry": 0.01, "Vzz_axis": "along c", "isotope": "59Co", "quadrupole_coupling_size_MHz": 19.7, "highest_NQR_line_MHz": 4.23}, "Co2": {"Vzz_1e21_V_per_m2": -2.68, "asymmetry": 0.03, "Vzz_axis": "along c", "isotope": "59Co", "quadrupole_coupling_size_MHz": 27.2, "highest_NQR_line_MHz": 5.82}, "Ge1": {"Vzz_1e21_V_per_m2": 7.01, "asymmetry": 0.0, "isotope": "73Ge", "quadrupole_coupling_size_MHz": 33.2, "highest_NQR_line_MHz": 5.54}, "Ge2": {"Vzz_1e21_V_per_m2": 7.83, "asymmetry": 0.0, "isotope": "73Ge", "quadrupole_coupling_size_MHz": 37.1, "highest_NQR_line_MHz": 6.18}, "Ge3": {"Vzz_1e21_V_per_m2": 10.4, "asymmetry": 0.0, "isotope": "73Ge", "quadrupole_coupling_size_MHz": 49.2, "highest_NQR_line_MHz": 8.2}, "P": {"Vzz_1e21_V_per_m2": 5.08, "asymmetry": 0.0}}}, "structure": {"cell": {"a": 3.921, "c": 10.083}, "sites": [["Ca", "1a", 0, 0, 0], ["Ca", "1b", 0.5, 0.5, 0.4923], ["Co", "2c", 0.5, 0, 0.2344], ["Co", "2c", 0.5, 0, 0.7476], ["Ge", "1a", 0, 0, 0.3583], ["Ge", "1a", 0, 0, 0.6267], ["Ge", "1b", 0.5, 0.5, 0.8674], ["P", "1b", 0.5, 0.5, 0.1355]], "relaxed_in": "r²SCAN", "starting_structure": "a calculated one, made by putting other elements into a structure from the Materials Project or the Crystallography Open Database and relaxing it with the learned potential PET-OMat"}, "ground_state": {"method": "r²SCAN", "program": "dft", "energy_above_hull_meV_per_atom": 0, "magnetic_order": "ferromagnetic", "kind_of_order_is_decided_in_this_method": false}, "notes_on_the_results": {"notes": ["By Löwdin's projections, Co1's d orbitals hold 8.01 electrons, and dxy + dx²−y² − (dxz + dyz)/2 − dz² is −0.18, with z along the axis of Vzz; Co2's d orbitals hold 8.01 electrons, and dxy + dx²−y² − (dxz + dyz)/2 − dz² is −0.17, with z along the axis of Vzz. These counts move charge from anions to cations, so they compare only between sites with like neighbours, and to about 0.03 electron. A positive imbalance makes Vzz more positive, but uneven p orbitals, which aren't counted, often outweigh it.", "At Ca1, Ca2, Ge1, Ge2, Ge3 and P, a coarser mesh of k-points may change the gradient by up to a quarter, or by 0.04 × 10²¹ V/m² where it is small.", "The remaining notes are on the crystal's structure and ground state.", "The magnetic order is undecided, since the lowest states are too close to rank with confidence."]}, "run_times": {"this_property": ["r²SCAN single point with electric field gradients, 2 runs (10 atoms, spin-polarised): 82 s (1,280 k-points) and 1.8 min (2,560 k-points) on 16 vCPUs (AMD EPYC).", "r²SCAN single point (10 atoms, 588 k-points, spin-polarised): 39 s on 16 vCPUs (AMD EPYC).", "Together these used 61 vCPU-minutes."]}}